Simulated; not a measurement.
{"formula": "Na2Al2TeS3", "space_group": "C2", "property": "band gap", "method": {"name": "HSE06, without phonons or spin–orbit coupling, but for the values that name the coupling", "program": "dft", "known_error": "In our tests on crystals other than halides to which it gave 4 to 6 eV, HSE06 missed 14 measured band gaps by 0.4 eV on average, nearly always too narrow, and 28 edges of absorption by as much, either way."}, "notes": ["HSE06's band edges were sought on its k-mesh, at points where the ground state's bands lie at or near their edges, and where its own levels pointed to a narrower gap. So a place that symmetry doesn't fix is usually taken from those bands, and is only rough.", "The change that spin–orbit coupling makes to the gap is from HSE06 made self-consistent with it.", "Coordinates of k are in the reciprocal axes of the conventional cell."], "structure": {"cell": {"a": 11.027, "b": 6.356, "c": 6.619, "beta": 122.43}, "sites": [["Na", "4c", 0.1574, 0, 0.8857], ["Al", "4c", 0.1332, 0.4486, 0.3984], ["Te", "2a", 0, 0.6642, 0], ["S", "2b", 0, 0.2637, 0.5], ["S", "4c", 0.2471, 0.7035, 0.6754]], "relaxed_in": "r²SCAN+rVV10", "starting_structure": "a calculated one, made by putting other elements into a structure from the Materials Project or the Crystallography Open Database and relaxing it with the learned potential PET-OMat"}, "values": {"band_gap_eV": 4.1, "gap_type": "indirect", "valence_top_at": "near k = (0.87, 0, −0.48)", "conduction_bottom_at": "Γ", "least_direct_gap_eV": 4.15, "least_direct_gap_at": "Γ", "band_gap_with_spin_orbit_eV": 4.01, "least_direct_gap_with_spin_orbit_eV": 4.08}, "ground_state": {"method": "r²SCAN+rVV10", "program": "dft", "energy_above_hull_meV_per_atom": 17, "band_gap_eV": 3.71, "band_gap_with_spin_orbit_eV": 3.63, "magnetic_order": "none"}, "run_times": {"this_property": ["HSE06 single point with band energies, 2 runs (8 atoms, 3×3×3 k-mesh): 5 s (bands at 1 k-point) and 17 s (bands at 8 k-points) on 16 vCPUs.", "HSE06+SOC single point with band energies (8 atoms, 3×3×3 k-mesh, bands at 1 k-point): 24 s on 16 vCPUs (AMD EPYC).", "Together these used 12 vCPU-minutes."]}}